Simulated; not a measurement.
{"material": "amorphous B₄₇Al₃₃Si₂₀ oxide", "nominal_atomic_percent": {"Al": 12.69, "B": 18.08, "O": 61.54, "Si": 7.69}, "how_its_cells_were_made": "The learned potential PET-MAD-S 1.6 cooled 6 melts of about 99 atoms (starting temperature 3200 to 4300 K) at 87 to 120 K/ps, with its pressure corrected to DFT's, to 45% of their starting temperature, and then to 300 K in a few ps. VASP, in r²SCAN+rVV10 without spin, then relaxed each glass's atoms and volume at 0 K. Springs kept the hot anions from pairing. So fast a quench leaves more disorder than a real glass has, and the composition may really crystallise or unmix.", "cell": "Number 3 of 6. One cell's values scatter about the glass's.", "atoms_in_the_cell": {"Al": 12, "B": 18, "O": 61, "Si": 8}, "structure": {"method": "A learned potential's quench, last relaxed in r²SCAN+rVV10 by our DFT code.", "cubic_cell_side_angstrom": 10.701, "positions_angstrom": {"Al": [[6.32, 4.0, 9.59], [9.92, 5.78, 7.67], [3.08, 9.4, 5.68], [3.28, 1.6, 7.45], [6.36, 4.29, 3.72], [5.47, 0.34, 6.52], [0.42, 6.71, 10.31], [4.19, 6.82, 6.17], [6.73, 10.53, 9.58], [3.42, 3.52, 2.03], [0.35, 10.49, 6.79], [6.5, 6.12, 7.93]], "B": [[8.68, 5.36, 9.64], [8.59, 1.56, 10.48], [3.76, 5.44, 3.51], [1.65, 6.06, 2.02], [6.94, 6.58, 5.12], [10.43, 7.19, 3.08], [2.97, 9.87, 2.97], [2.4, 3.67, 8.74], [1.28, 0.31, 4.23], [4.11, 5.37, 8.81], [8.73, 6.85, 1.02], [6.82, 8.27, 0.45], [5.58, 8.74, 7.63], [2.11, 0.5, 9.11], [8.66, 8.18, 4.43], [5.03, 1.79, 0.2], [10.23, 4.2, 5.27], [1.45, 9.17, 10.0]], "O": [[5.64, 2.51, 9.95], [5.5, 8.49, 0.83], [0.44, 4.14, 4.25], [9.61, 0.51, 6.23], [3.33, 1.06, 9.15], [3.88, 5.96, 7.64], [0.65, 8.37, 0.02], [9.91, 2.65, 2.47], [4.29, 2.3, 1.19], [6.05, 6.29, 6.17], [7.79, 4.56, 10.27], [5.37, 5.5, 9.41], [6.08, 10.38, 2.6], [5.41, 0.37, 0.16], [0.73, 1.54, 4.36], [1.48, 10.52, 10.12], [8.03, 1.48, 1.02], [1.5, 0.66, 7.84], [3.79, 6.2, 4.57], [8.29, 6.09, 8.36], [9.97, 7.77, 4.21], [6.39, 10.6, 5.19], [1.4, 10.22, 5.36], [10.2, 5.25, 6.12], [2.69, 3.24, 7.5], [6.55, 4.17, 7.8], [5.11, 2.0, 7.1], [1.26, 5.77, 0.78], [3.53, 9.23, 4.01], [8.07, 1.12, 3.58], [5.89, 10.1, 8.0], [2.27, 8.59, 8.98], [3.57, 9.95, 1.74], [7.43, 7.18, 1.01], [8.0, 0.98, 9.41], [6.87, 5.94, 3.96], [10.05, 2.56, 7.72], [7.9, 7.53, 5.38], [9.32, 3.15, 5.37], [4.75, 8.57, 6.51], [0.17, 8.88, 7.38], [1.05, 6.85, 2.96], [7.56, 1.95, 6.84], [6.11, 7.78, 8.34], [4.6, 4.33, 3.19], [7.34, 3.47, 2.59], [2.88, 5.43, 2.39], [9.77, 2.27, 10.35], [9.53, 6.89, 2.09], [3.19, 4.56, 9.44], [6.15, 3.53, 5.23], [7.45, 9.16, 10.38], [1.88, 2.94, 2.44], [0.65, 6.62, 8.43], [9.94, 4.66, 9.12], [1.79, 10.6, 3.05], [9.34, 6.4, 10.53], [1.31, 3.2, 9.45], [3.7, 0.23, 6.34], [2.42, 7.84, 6.44], [8.17, 9.22, 3.73]], "Si": [[1.42, 7.96, 7.73], [5.12, 9.94, 1.41], [8.34, 2.23, 2.43], [6.34, 3.01, 6.69], [0.56, 2.8, 3.32], [7.16, 10.5, 3.81], [9.14, 2.0, 6.5], [10.45, 3.07, 9.17]]}}, "density": {"method": "The volume that VASP's r²SCAN+rVV10 gave after the learned potential's quench.", "known_error": "It was 4% from the measured density (root mean square) in 45 oxide glasses and dense films.", "g_per_cm3": 2.33}, "thermal_conductivity": {"method": "Calculated by the harmonic theory of Allen and Feldman, in r²SCAN+rVV10 without spin, by our plane-wave PAW DFT code. That relaxed the cell's atoms again at its volume, to 0.003 eV/Å, and found its force constants by perturbation theory, at 500 eV and Γ. They were interpolated to 4×4×4 wavevectors, with the long-ranged forces of the Born charges. A mode's diffusivity sums its couplings to the others by the heat flux, and we gave that sum's delta function a Gaussian's standard deviation of 1.8 meV, which is four spacings of the lower half of the modes. The modes have Bose–Einstein statistics, and the structure is frozen at every temperature. Anharmonicity, the long free paths of sound waves, any electrons' heat and a film's interfaces are left out.", "known_error": "It usually reads low, and it failed its check on films. For about 55 bulk oxide glasses at room temperature, it gave a median 0.8 of the measured value, and 0.65 to 1.1 for eight in ten. About a quarter of those were measured as diffusivities, which we multiplied by our own heat capacities. For 19 oxide and nitride films the median was 0.8 too, but that range was 0.5 to 1.6, and it predicted the changes between one laboratory's films no better than assuming none. In–Zn and In–Ga–Zn oxides read 0.45 to 0.75, and no oxide of Hf or Zr could be checked. Other temperatures are nearly unchecked, and the cold values can be much lower still, as Si₃N₄'s was at 100 K.", "at_300_k_w_per_m_k": 0.757, "along_x_y_and_z_at_300_k_w_per_m_k": [0.88, 0.737, 0.655], "by_temperature_w_per_m_k": {"100 K": 0.362, "150 K": 0.509, "200 K": 0.617, "250 K": 0.696, "300 K": 0.757, "400 K": 0.842, "500 K": 0.897, "600 K": 0.934}}, "dielectric_response": {"method": "Perturbation theory in r²SCAN+rVV10 by our DFT code, on a shifted 2×2×2 mesh, with the ions' part from the harmonic modes at Γ. One soft mode can dominate that part in a cell.", "known_error": "These weren't themselves checked against measurements. In 356 oxide cells both constants were a median 2% above those of a method in VASP, whose static constant erred by about 25% against measured oxides. That one was 1.6 to 1.8 times too high for five of nine films with much La or Zr, and only 0.4 to 0.6 of the four highest measured constants, those of Nb₂O₅, SrTa₂O₆, LaLuO₃ and a bismuth borate.", "electronic_dielectric_constant": 2.33, "static_dielectric_constant": 5.03, "mean_born_charges_e": {"Al": 2.75, "B": 2.18, "O": -1.61, "Si": 3.22}}, "run_times": ["r²SCAN+rVV10 relaxation, perturbation theory with a field and Allen–Feldman sums in our DFT code (99 atoms): 317 s on 16 vCPUs (AMD EPYC)."]}